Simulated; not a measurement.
{"formula": "BaCrF5", "space_group": "C2/c", "property": "band gap", "method": {"name": "HSE06, without phonons or spin–orbit coupling", "program": "dft", "known_error": "In our tests on 44 magnetic insulators of 3d metals, HSE06 missed the measured gap, mostly an edge of absorption, by 0.7 eV on average, and was usually too wide."}, "notes": ["Excitations within a partly filled d shell can absorb light far below this gap.", "Coordinates of k are in the reciprocal axes of the conventional cell.", "The remaining notes are on the crystal's structure and ground state.", "r²SCAN+U can choose the wrong magnetic order, or give one to a crystal that really has none."], "caution": "The crystal's structure or ground state is in some doubt; see the notes after the results.", "structure": {"cell": {"a": 9.626, "b": 7.073, "c": 7.866, "beta": 113.99}, "sites": [["Ba", "4e", 0, 0.4516, 0.25], ["Cr", "4a", 0, 0, 0], ["F", "4e", 0, 0.0545, 0.25], ["F", "8f", 0.0226, 0.2662, 0.975], ["F", "8f", 0.2116, 0.0323, 0.6085]], "relaxed_in": "r²SCAN+U (U = 1 eV on Cr)", "starting_structure": "a calculated one from the Alexandria database"}, "values": {"band_gap_eV": 4.99, "gap_type": "direct", "valence_top_at": "zone-boundary point k = (1, 0, 0)", "conduction_bottom_at": "zone-boundary point k = (1, 0, 0)", "least_direct_gap_eV": 4.99, "sizes_of_the_largest_moments_within_atomic_spheres_μB": {"Cr": 2.4}}, "ground_state": {"method": "r²SCAN+U", "program": "dft", "energy_above_hull_meV_per_atom": 95, "band_gap_eV": 3.19, "magnetic_order": "antiferromagnetic"}, "notes_on_the_results": {"notes": ["The valence bands are as high at the zone-boundary point k = (1, 0, −0.5), to within 0.01 eV.", "The remaining notes are on the crystal's structure and ground state.", "The crystal lies 95 meV per atom above another structure of this formula, one from the Materials Project in space group P2_12_12_1.", "In rougher runs, whose k-points may differ, another magnetic order lies only 3.0 meV per Cr above the one that is given, and has a gap in r²SCAN+U that is about 0.4 eV narrower."]}, "run_times": {"this_property": ["HSE06 single point with band energies (14 atoms, 30 k-points, bands at 6 k-points, spin-polarised): 30 s on 16 vCPUs (AMD EPYC)."]}}